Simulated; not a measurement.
{"material": "amorphous SiO₂/largely crystalline HfO₂ with an oxide layer of 50% Dy and 50% Zr, at 3.6×10¹⁴ cations/cm²", "family": "thinner and thicker dipole layers between amorphous silica and largely crystalline hafnia", "design": {"dopant": "Dy", "codopant": "Zr", "share": 50, "cations": 4}, "added_cations_1e14_per_cm2": {"Dy": 1.81, "Zr": 1.81}, "method": "Learned potentials made this structure. NEP89 quenched the two films, and PET-MAD relaxed them, and then, with every mass set to 25 u, melted the middle of the stack at 5000 K, held it at 3200 K for 4.5 ps, cooled it to 1400 K in 9 ps and then to 100 K, and relaxed it. r²SCAN in our DFT code at 500 eV (PAW, Γ point, dipole correction) then relaxed it for up to 12 steps, towards 0.12 eV/Å. Atoms tagged 0 stayed where the potentials put them, and those tagged 2 moved as one body. The undoped stacks' and crystalline oxides' values were calculated beforehand in our DFT code, with the same PAW files. A threshold shift is the vacuum step of a blank, which is the same stack with a layer of HfO₂, less this stack's. The learned potential is poor for open 4f shells, so it melted Y in place of Dy, and only the DFT relaxation tells the two apart. There Dy is trivalent, with its 4f electrons held in the core, so their levels are left out of the gap. The blank's layer has as many cations as this one. What HSE06 adds to the blank is taken from a blank with eight. No cell was tested for whether bonds still join the silica to the hafnia.", "check_against_measurements": "At this dose the method failed its check. With La, Al and Y, mean shifts from the blank were 0.165 V off, where predicting no shift gives 0.166, though the three came out in the measured order. From the stack with no layer, which wasn't the check's zero, they were 0.05 V off. The measured values were interpolated or scaled from other doses, and the other elements and quantities are unchecked at this one. Measured with Dy alone, in other stacks: about −0.25 V from a 1 nm cap, of which an unknown share reached the interface (Van Elshocht et al., Journal of Vacuum Science and Technology B 27, 209, 2009). No measured shift was compared for Zr.", "limits": "There is no silicon channel, gate metal or fixed charge, and the layer was put at the interface by hand. The potentials have no explicit long-range electrostatics. PET-MAD's energies favour large dipoles more than r²SCAN's do, so it probably exaggerates differences between layers. The slab's free faces can set its gap. The melt's height is fixed by an assumed volume for each oxide, which the added thickness mostly repeats.", "note": "This is one small glass. Its step scatters from glass to glass by 0.6 to 1.2 V, depending on the layer, so only the mean of many is a prediction. A state's shares are as our DFT code divides it among the atoms, and another division would give other shares.", "caution": "Some of these results are doubtful; see the notes after them.", "zero_of_the_shifts": "The blank only adds HfO₂ to HfO₂, which should shift nothing, yet its vacuum step lies 0.21 ± 0.05 V from that of the stack with no layer, for an unknown cause. So the zero of these shifts is unsure by about that much, and those from the blank were mostly more negative than the measured ones. This layer's mean shift is negative from the blank and positive from the stack with no layer, so the calculation doesn't show which way it moves a threshold.", "threshold_shift_of_all_cells_V": {"mean": -0.064, "standard_error": 0.065, "cells": 128, "mean_from_the_stack_with_no_layer": 0.15}, "r2SCAN": {"vacuum_step_hafnia_less_silica_eV": -0.586, "slab_gap_eV": 3.708, "highest_filled_state_shares": {"O": 0.94, "Si": 0.0, "Hf": 0.06, "Zr": 0.0, "Dy": 0.0}, "lowest_empty_state_shares": {"O": 0.5, "Si": 0.47, "Hf": 0.0, "Zr": 0.02, "Dy": 0.0}, "threshold_shift_V": -1.283, "largest_force_left_eV_per_angstrom": 0.107, "dopants": {"Dy": {"effective_coordination_number": 4.31, "oxygen_bond_angstrom": 2.183, "share_of_its_oxygens_on_Si": 0.56, "share_of_its_oxygens_on_Hf": 0.56}, "Zr": {"effective_coordination_number": 4.34, "oxygen_bond_angstrom": 2.0, "share_of_its_oxygens_on_Si": 0.78, "share_of_its_oxygens_on_Hf": 0.22}}, "Si_O_Si_bridges": 41, "oxygens_on_one_Si": 13, "O_O_bonds": 0}, "structure_from_the_learned_potentials": {"cell_angstrom": [10.5, 10.5, 28.0], "elements": "O O O O Si O O Si Si Si O O Si O O O O Si Si O O O O O Si Si O Si O O O O O Si Si Si O Si Si Si Si O O O O O O Si O O O O O O O O O O Si Si Si O O Si O O Si O O O Si O O O Hf O O Hf O O O Hf O O Hf O Hf Hf O O O O Hf Hf Hf O O O Hf Hf O O O O O O O Hf Hf Hf Hf O O Hf Hf O O O O Hf O O Hf Hf O Hf O Hf O O O Hf O O O O O O Hf O O O O O O O O Zr Dy Zr Dy O O O O", "tags": "01001011111001110110111010011010100000000111001001101010000100000110111021211212122221222112111221122222221111111222111112112112121212122222121111111111111", "positions_angstrom": [[6.782, 2.084, 7.476], [9.553, 10.175, 12.661], [2.41, 1.189, 8.273], [6.141, 0.869, 5.236], [10.421, 7.881, 15.253], [6.708, 7.78, 6.504], [5.716, 6.514, 12.225], [9.131, 2.996, 13.845], [9.903, 4.765, 9.638], [8.311, 9.312, 12.107], [2.688, 5.508, 11.814], [4.824, 8.987, 5.357], [7.979, 6.825, 6.922], [2.497, 2.976, 12.313], [5.416, 8.687, 10.609], [9.671, 6.209, 10.358], [10.348, 5.186, 8.158], [2.274, 0.372, 9.633], [8.558, 7.315, 9.854], [9.706, 1.882, 7.878], [0.394, 3.705, 10.442], [4.786, 3.98, 12.736], [7.135, 6.683, 10.165], [5.014, 4.557, 7.673], [5.652, 10.246, 11.094], [10.426, 5.354, 6.542], [1.465, 5.712, 6.09], [9.603, 2.668, 10.754], [2.212, 9.322, 9.276], [2.702, 5.34, 8.368], [8.623, 3.721, 9.903], [10.083, 3.88, 5.986], [9.343, 2.485, 12.301], [9.359, 0.531, 8.712], [7.016, 2.098, 5.863], [4.957, 0.007, 5.964], [5.346, 5.989, 5.414], [6.513, 0.741, 8.333], [1.21, 9.049, 7.996], [5.143, 7.518, 6.024], [9.977, 2.309, 6.332], [8.803, 8.686, 10.665], [1.234, 0.405, 13.905], [0.389, 7.572, 16.832], [9.336, 6.486, 6.047], [7.905, 10.429, 8.351], [1.859, 0.858, 11.005], [2.366, 6.455, 7.241], [0.948, 1.643, 5.997], [7.066, 10.332, 11.873], [5.864, 0.789, 9.82], [7.331, 5.355, 7.112], [9.131, 6.853, 15.308], [8.602, 1.874, 5.523], [3.978, 3.795, 10.162], [1.222, 7.476, 7.786], [6.362, 3.542, 5.463], [3.753, 7.246, 6.887], [2.174, 0.802, 6.677], [5.662, 7.066, 10.713], [5.979, 4.816, 6.392], [10.334, 9.829, 8.271], [5.356, 10.391, 7.562], [4.13, 4.898, 8.989], [1.809, 9.721, 6.649], [4.694, 6.266, 9.698], [3.48, 4.134, 11.734], [3.577, 0.885, 5.856], [9.566, 1.132, 10.19], [4.477, 4.413, 16.843], [10.168, 0.165, 14.055], [8.545, 7.534, 8.242], [7.692, 5.665, 20.938], [6.022, 4.394, 18.894], [2.44, 6.784, 21.234], [2.354, 7.221, 19.071], [7.551, 7.214, 17.222], [9.442, 1.533, 21.235], [9.484, 1.806, 18.877], [7.69, 8.192, 20.746], [4.408, 0.241, 11.978], [4.19, 4.201, 22.334], [4.182, 2.944, 20.751], [5.94, 8.157, 22.697], [2.44, 1.536, 21.236], [3.556, 1.845, 14.653], [5.942, 6.783, 21.229], [4.189, 9.45, 22.332], [2.443, 5.35, 22.764], [10.238, 4.061, 14.222], [0.665, 10.421, 17.181], [0.687, 8.191, 20.748], [7.515, 8.512, 18.725], [2.541, 0.64, 17.439], [4.306, 3.373, 18.722], [5.943, 5.349, 22.758], [0.688, 2.942, 20.753], [5.866, 9.656, 18.939], [5.842, 0.604, 17.532], [5.941, 1.534, 21.234], [9.441, 2.906, 22.706], [2.438, 8.158, 22.704], [5.94, 0.098, 22.761], [2.441, 0.1, 22.762], [4.19, 0.419, 20.942], [7.69, 2.941, 20.75], [4.186, 9.973, 17.025], [9.244, 6.028, 17.288], [7.783, 3.258, 18.528], [0.966, 3.26, 18.663], [4.107, 8.355, 18.564], [9.285, 9.566, 18.689], [7.565, 1.843, 17.116], [0.69, 9.446, 22.333], [7.691, 9.446, 22.331], [9.441, 0.096, 22.762], [4.602, 7.336, 16.982], [2.438, 9.654, 18.811], [5.905, 7.057, 19.138], [9.213, 0.477, 17.28], [9.439, 7.027, 19.045], [7.691, 0.416, 20.944], [3.091, 3.404, 15.757], [5.851, 5.822, 17.292], [9.44, 8.155, 22.7], [0.775, 8.521, 18.641], [2.537, 4.354, 18.792], [7.692, 4.2, 22.331], [4.235, 1.96, 17.25], [9.439, 5.349, 22.76], [5.978, 1.853, 19.13], [0.691, 4.198, 22.337], [2.414, 1.738, 19.142], [5.939, 2.909, 22.702], [7.42, 9.823, 16.825], [0.691, 0.415, 20.943], [0.692, 5.664, 20.944], [2.439, 2.908, 22.708], [9.442, 6.782, 21.231], [4.182, 8.194, 20.748], [1.564, 2.543, 16.827], [4.19, 5.667, 20.943], [9.358, 1.491, 14.688], [9.806, 4.35, 18.316], [7.706, 4.714, 17.082], [0.885, 7.542, 14.068], [9.776, 9.452, 15.176], [6.237, 5.04, 13.458], [7.224, 8.048, 15.164], [2.849, 1.161, 12.939], [1.165, 5.491, 13.33], [7.64, 3.647, 13.861], [7.846, 8.222, 13.171], [2.457, 4.893, 14.825], [6.177, 6.093, 15.13]]}, "structure_after_r2SCAN": {"cell_angstrom": [10.5, 10.5, 28.0], "elements": "O O O O Si O O Si Si Si O O Si O O O O Si Si O O O O O Si Si O Si O O O O O Si Si Si O Si Si Si Si O O O O O O Si O O O O O O O O O O Si Si Si O O Si O O Si O O O Si O O O Hf O O Hf O O O Hf O O Hf O Hf Hf O O O O Hf Hf Hf O O O Hf Hf O O O O O O O Hf Hf Hf Hf O O Hf Hf O O O O Hf O O Hf Hf O Hf O Hf O O O Hf O O O O O O Hf O O O O O O O O Zr Dy Zr Dy O O O O", "tags": "01001011111001110110111010011010100000000111001001101010000100000110111021211212122221222112111221122222221111111222111112112112121212122222121111111111111", "positions_angstrom": [[6.782, 2.084, 7.476], [9.614, 10.222, 12.654], [2.41, 1.189, 8.273], [6.141, 0.869, 5.236], [10.632, 8.015, 15.248], [6.708, 7.78, 6.504], [5.698, 6.588, 12.211], [9.271, 3.092, 13.812], [9.942, 4.761, 9.642], [8.409, 9.313, 12.084], [2.774, 5.554, 11.813], [4.824, 8.987, 5.357], [7.979, 6.825, 6.922], [2.577, 3.024, 12.328], [5.449, 8.716, 10.545], [9.708, 6.209, 10.352], [10.348, 5.186, 8.158], [2.295, 0.381, 9.641], [8.6, 7.32, 9.856], [9.706, 1.882, 7.878], [0.474, 3.68, 10.35], [4.887, 4.028, 12.724], [7.177, 6.707, 10.201], [5.014, 4.557, 7.673], [5.716, 10.25, 11.084], [10.426, 5.354, 6.542], [1.465, 5.712, 6.09], [9.69, 2.672, 10.738], [2.201, 9.336, 9.28], [2.702, 5.34, 8.368], [8.664, 3.731, 9.949], [10.083, 3.88, 5.986], [9.521, 2.523, 12.298], [9.359, 0.531, 8.712], [7.016, 2.098, 5.863], [4.957, 0.007, 5.964], [5.346, 5.989, 5.414], [6.513, 0.741, 8.333], [1.21, 9.049, 7.996], [5.143, 7.518, 6.024], [9.977, 2.309, 6.332], [8.9, 8.703, 10.634], [1.322, 0.494, 13.872], [0.6, 7.704, 16.815], [9.336, 6.486, 6.047], [7.905, 10.429, 8.351], [1.947, 0.89, 11.022], [2.366, 6.455, 7.241], [0.948, 1.643, 5.997], [7.143, 10.304, 11.841], [5.891, 0.817, 9.824], [7.331, 5.355, 7.112], [9.363, 6.968, 15.272], [8.602, 1.874, 5.523], [4.014, 3.808, 10.17], [1.222, 7.476, 7.786], [6.362, 3.542, 5.463], [3.753, 7.246, 6.887], [2.174, 0.802, 6.677], [5.679, 7.095, 10.686], [5.979, 4.816, 6.392], [10.334, 9.829, 8.271], [5.356, 10.391, 7.562], [4.13, 4.898, 8.989], [1.809, 9.721, 6.649], [4.735, 6.277, 9.658], [3.558, 4.176, 11.748], [3.577, 0.885, 5.856], [9.593, 1.134, 10.188], [4.72, 4.516, 16.771], [10.259, 0.26, 14.018], [8.545, 7.534, 8.242], [7.925, 5.824, 20.904], [6.234, 4.526, 18.861], [2.673, 6.943, 21.2], [2.59, 7.363, 19.022], [7.788, 7.314, 17.185], [9.675, 1.691, 21.202], [9.726, 1.943, 18.852], [7.923, 8.35, 20.712], [4.505, 0.246, 12.009], [4.423, 4.359, 22.3], [4.415, 3.102, 20.717], [6.173, 8.315, 22.663], [2.673, 1.694, 21.202], [3.683, 1.909, 14.65], [6.175, 6.941, 21.195], [4.422, 9.608, 22.298], [2.676, 5.509, 22.73], [10.367, 4.164, 14.201], [0.884, 10.49, 17.174], [0.92, 8.349, 20.714], [7.73, 8.626, 18.687], [2.754, 0.747, 17.419], [4.526, 3.492, 18.682], [6.176, 5.507, 22.724], [0.921, 3.1, 20.719], [6.093, 9.796, 18.917], [6.064, 0.721, 17.506], [6.174, 1.692, 21.2], [9.674, 3.064, 22.672], [2.671, 8.316, 22.67], [6.173, 0.256, 22.727], [2.674, 0.258, 22.728], [4.423, 0.577, 20.908], [7.923, 3.1, 20.716], [4.403, 10.091, 17.004], [9.48, 6.153, 17.267], [8.01, 3.387, 18.498], [1.18, 3.38, 18.629], [4.342, 8.481, 18.518], [9.49, 9.702, 18.682], [7.798, 1.955, 17.107], [0.923, 9.605, 22.299], [7.924, 9.604, 22.297], [9.674, 0.254, 22.728], [4.882, 7.483, 16.927], [2.677, 9.797, 18.807], [6.136, 7.196, 19.101], [9.438, 0.586, 17.277], [9.66, 7.164, 19.016], [7.924, 0.575, 20.91], [3.284, 3.495, 15.755], [6.078, 5.921, 17.249], [9.673, 8.313, 22.666], [1.009, 8.667, 18.62], [2.76, 4.476, 18.666], [7.925, 4.358, 22.297], [4.442, 2.077, 17.209], [9.672, 5.507, 22.726], [6.194, 1.99, 19.09], [0.924, 4.356, 22.303], [2.647, 1.882, 19.11], [6.172, 3.067, 22.668], [7.633, 9.929, 16.804], [0.924, 0.573, 20.909], [0.926, 5.822, 20.91], [2.672, 3.066, 22.674], [9.675, 6.941, 21.197], [4.415, 8.352, 20.714], [1.739, 2.62, 16.793], [4.422, 5.826, 20.909], [9.476, 1.59, 14.656], [10.032, 4.484, 18.3], [7.938, 4.829, 17.056], [1.134, 7.695, 14.09], [9.926, 9.56, 15.164], [6.343, 5.131, 13.418], [7.422, 8.145, 15.16], [2.962, 1.217, 12.952], [1.303, 5.628, 13.376], [7.778, 3.746, 13.776], [7.986, 8.186, 13.122], [2.63, 4.973, 14.807], [6.41, 6.185, 15.087]]}, "notes_on_the_results": {"known_limit": "Where our DFT code holds a lanthanide's 4f shell in the core, it uses pslibrary's PAW files with an added f projector. That projector was set by agreement with VASP, so a repeat in VASP isn't wholly independent. "}, "run_times": ["melt and quench of 2 cells with the learned potential PET-MAD, 64 runs (155 atoms): 1,913 to 5,503 s each on 4 vCPUs (AMD EPYC, Intel Xeon).", "r²SCAN relaxation in our DFT code, 128 runs (155 atoms): 96 to 713 s each on 16 vCPUs (AMD EPYC, Intel Xeon).", "HSE06 single point in our DFT code, 4 runs (155 atoms): 552 to 812 s each on 16 vCPUs (AMD EPYC)."]}